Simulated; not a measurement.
{"step": "the O vacancy + H₂ → 2 H on its cations", "site": "a vacancy of O", "place": "0.7 Å into the amorphous InGaZnO₄ from interface 2, amorphous InGaZnO₄ over amorphous Al₂O₃", "stack": "amorphous Al₂O₃ on amorphous InGaZnO₄", "series": ["the reactions of one O vacancy (at O135, a vacancy of O) in a stack of amorphous Al₂O₃ on amorphous InGaZnO₄, by the reagent", "the step the O vacancy + H₂ → 2 H on its cations, at the O vacancy of amorphous InGaZnO₄ in a stack of amorphous Al₂O₃ on amorphous InGaZnO₄, by its depth at interface 2, amorphous InGaZnO₄ over amorphous Al₂O₃", "the O vacancy + H₂ → 2 H on its cations, at the vacancy that O135 leaves in a stack of amorphous Al₂O₃ on amorphous InGa₃Zn₂O₈, and in stacks made from the same glass, by the channel's share of In among In and Ga"], "model": "The clean cell has 270 atoms and is 11.0 × 11.0 Å in the plane. It repeats 14 Å of amorphous InGaZnO₄ and 11 Å of amorphous Al₂O₃, with no vacuum. The periodic stack has 14 Å of amorphous InGaZnO₄ and 11 Å of amorphous Al₂O₃, with two abrupt interfaces and no hydrogen. Both glasses were melted and quenched together, with walls to keep their cations from mixing, on the learned potential NEP89, and then annealed on the learned potential PET-MAD, while a restraint kept the layers from polarising along the normal. This one was chosen from 8 that r²SCAN relaxed, by their energies, gaps, built-in fields and odd coordinations. r²SCAN aged it by keeping whichever of 630 local disturbances lowered it, and relaxed its atoms and its period at a fixed area. The disorder of so small a cell leaves a built-in field of about 0.4 V/nm in the amorphous InGaZnO₄, in r²SCAN. It is one model of many possible local structures.", "method": "Plane-wave PAW DFT in our DFT code, with waves that fade out about a cutoff of 510 eV and end at 561, the one k-point (¼, ¼, ¼) and 0.01 eV of Gaussian smearing. A model of springs sketched routes for this step, with its possible partners and the sides from which they meet. A learned potential followed those, and proposed 4 routes. The meta-GGA r²SCAN took a single point at each one's top, and relaxed the ends of each, with all atoms free in a fixed lattice. It ran a climbing-image nudged elastic band of five inner images on 1 of them. That path dipped under an end, so it was run again from the dip. The screened hybrid HSE06 then relaxed that route's ends and band again. The values in the double range-separated hybrid HISS are single points on HSE06's structures. The values in r²SCAN+rVV10 and the GGA RPBE are single points on r²SCAN's structures. The periodic images of each stage's fitted dipole are removed by this study's own model of layered dielectrics. Every functional's start, top and end were solved with a search for lower electronic states. This is one step at one site of one model, and another mechanism can be lower. The energies have no vibrations, tunnelling or temperature.", "known_errors": "Against 10 measured activation energies of H₂'s reaction with dangling bonds and of the H's loss, with zero-point terms, HSE06 was 0.35 eV off on average (16% of their size). That missed our marks, but beat predicting no change between like cases. The others' mean misses were: HISS 0.36 eV (17%), r²SCAN 0.39 eV (18%). At the Si and Ge of a channel, its barriers counted from H₂ in the gas were on average 0.33 eV too low (21%), and its energies to free an H atom 0.48 eV too high (18%). Some of the measured barriers count from H₂ dissolved in the oxide, which could move that first error by 0.1 eV (6%) either way. Those are all in Si, SiGe, SiC or SiO₂, and no other material's, passivant's or step's energy was checked. In 162 cases drawn at random, a wider search from another seed found a top over 0.1 eV lower in r²SCAN for 11, by up to 1.05 eV (65% of its barrier). In 124 cases, VASP's r²SCAN barrier on the same structures differed by 0.01 eV on average (0.9%). A site alone was relaxed once from the clean stack's structure, with no search for lower forms. ", "notes": ["In HSE06 the program warned that an end may lie above its minimum, which would make the barrier from it too low.", "In HSE06 an atom over 5 Å away moves by over 0.4 Å between the ends, so the energies may include a change in the stack itself.", "In r²SCAN another route's end, with the products placed otherwise, lies 0.17 eV under this one's, so the barrier from there is that much higher.", "The two paths differ in whether In22–O65, In39–O72 and In32–O80 change, so some of the functionals' spread may come from that."], "conventions": "The reaction energy is the end's less the start's. Each is this route's own local minimum, with the reactants or the products side by side, and their lowest form can lie well under it. Atoms keep their numbers in the clean stack, but for added ones and the site's own H, which follow those, and z runs across the layers. Each near atom is given in one periodic image, so a bond may cross the cell's edge. An IAO charge is an atom's charge in our DFT code's intrinsic atomic orbitals.", "bonds_in_HSE06": {"broken": ["In22–O65", "In32–Al181", "In39–O72", "H271–H272"], "formed": ["In32–O80", "In32–H271", "In34–H272", "In39–O117", "Zn48–H272", "Al181–H271"]}, "barrier_eV": {"HSE06": 0.65, "HISS": 0.73}, "reverse_barrier_eV": {"HSE06": 1.52, "HISS": 1.81}, "reaction_energy_eV": {"HSE06": -0.87, "HISS": -1.09}, "agreement_of_the_functionals": {"spread_of_the_barrier": "0.19 eV, or 29% of HSE06's barrier", "all_give_the_reaction_energy_one_sign": true}, "paths": {"HSE06": {"distance_along_it_angstrom": [0.0, 0.91, 1.77, 2.48, 3.21, 3.98, 4.81], "uncorrected_energy_eV": [0.0, 0.13, 0.65, -0.38, -0.79, -0.86, -0.84], "lengths_angstrom": {"Ga5–H271": [3.6, 3.13, 2.93, 2.82, 2.73, 2.76, 2.76], "In22–O65": [2.41, 2.4, 2.41, 2.42, 2.46, 2.52, 2.76], "In32–O80": [2.53, 2.48, 2.31, 2.19, 2.15, 2.15, 2.15], "In32–Al181": [2.83, 2.88, 3.09, 3.33, 3.43, 3.45, 3.45], "In32–H271": [3.21, 2.81, 2.49, 2.28, 2.1, 2.1, 2.11], "In34–H272": [2.45, 2.4, 2.04, 1.8, 1.83, 1.85, 1.85], "In39–O72": [2.49, 2.43, 2.42, 2.41, 2.44, 2.55, 3.04], "In39–O117": [3.08, 3.11, 3.12, 3.13, 3.13, 3.05, 2.46], "Zn48–H272": [2.67, 2.65, 2.69, 2.49, 2.08, 1.8, 1.81], "Al181–H271": [2.77, 2.41, 1.93, 1.65, 1.64, 1.64, 1.64], "Al181–H272": [3.32, 2.9, 2.72, 3.01, 3.31, 3.53, 3.51], "H271–H272": [0.75, 0.76, 1.02, 1.89, 2.59, 2.8, 2.79]}}}, "rates": {"about": "Estimates as (kT/h) exp(−barrier/kT), with any zero-point term above, and with no entropy or tunnelling. They are for atoms that already lie as at that end, so the supply of a reactant isn't in them. A barrier under 0.15 eV has none, nor has a path with no top between its ends, or an end that is held or that lies over a dip. The isotope ratio is from the harmonic partition functions of the modes above. An error of 0.1 eV is a factor of 18 at 125 °C, and of 6 at 400 °C.", "forward at 125 °C": {"log10_per_second": {"HSE06": 6.2, "HISS": 5.2}, "spread_in_decades": 2.4, "rate_over_that_with_D_for_every_moving_H": 4.3}, "forward at 400 °C": {"log10_per_second": {"HSE06": 9.2, "HISS": 8.6}, "spread_in_decades": 1.4, "rate_over_that_with_D_for_every_moving_H": 2.8}, "reverse at 125 °C": {"log10_per_second": {"HSE06": -5.1, "HISS": -8.8}, "spread_in_decades": 9.7, "rate_over_that_with_D_for_every_moving_H": 2.3}, "reverse at 400 °C": {"log10_per_second": {"HSE06": 2.5, "HISS": 0.3}, "spread_in_decades": 5.8, "rate_over_that_with_D_for_every_moving_H": 1.7}}, "electrons_in_HSE06": {"gap of amorphous InGaZnO₄, eV": 2.62, "start": {"iao_charges": {"H271": 0.04, "H272": 0.01, "Al181": 0.96, "Ga5": 1.04, "In32": 0.83}, "localised orbitals over the valence edge of amorphous InGaZnO₄": [{"eV": 1.75, "spin": "both", "filling": 1.0, "largest_shares": {"In32": 0.24, "Al181": 0.22, "O73": 0.07, "O209": 0.06}}]}, "top": {"iao_charges": {"H271": 0.01, "H272": -0.17, "Al181": 1.0, "Ga5": 1.06, "In32": 1.01}, "localised orbitals over the valence edge of amorphous InGaZnO₄": [{"eV": 2.03, "spin": "both", "filling": 1.0, "largest_shares": {"H272": 0.2, "H271": 0.17, "Al181": 0.12, "In32": 0.1}}]}, "end": {"iao_charges": {"H271": -0.24, "H272": -0.31, "Al181": 1.19, "Ga5": 1.09, "In32": 1.2}, "localised orbitals over the valence edge of amorphous InGaZnO₄": [{"eV": 0.54, "spin": "both", "filling": 1.0, "largest_shares": {"H272": 0.28, "O67": 0.14, "O121": 0.1, "O76": 0.07}}]}}, "ends_in_HSE06": {"start": [{"atom": "H271", "bonds_angstrom": {"H272": 0.751}}, {"atom": "H272", "bonds_angstrom": {"H271": 0.751}}, {"atom": "Al181", "bonds_angstrom": {"O114": 1.763, "O208": 1.775, "O194": 1.803, "In32": 2.833}, "bond_angles_degrees": [86.7, 101.3, 103.5, 111.5, 120.7, 129.1]}, {"atom": "Ga5", "bonds_angstrom": {"O257": 1.818, "O121": 1.863, "O96": 1.909, "O89": 1.933}, "bond_angles_degrees": [78.3, 103.2, 106.4, 108.2, 123.3, 127.3]}, {"atom": "In32", "bonds_angstrom": {"O257": 2.236, "O256": 2.243, "O209": 2.25, "O109": 2.41, "Al181": 2.833}}], "end": [{"atom": "H271", "bonds_angstrom": {"Al181": 1.64, "In32": 2.109}, "bond_angles_degrees": [133.6]}, {"atom": "H272", "bonds_angstrom": {"Zn48": 1.809, "In34": 1.849}, "bond_angles_degrees": [111.3]}, {"atom": "Al181", "bonds_angstrom": {"H271": 1.64, "O114": 1.742, "O208": 1.757, "O194": 1.77}, "bond_angles_degrees": [104.2, 106.4, 106.6, 110.6, 113.9, 115.0]}, {"atom": "Ga5", "bonds_angstrom": {"O121": 1.815, "O257": 1.818, "O96": 1.883, "O89": 1.936}, "bond_angles_degrees": [80.2, 98.4, 110.4, 113.8, 117.9, 126.9]}, {"atom": "In32", "bonds_angstrom": {"H271": 2.109, "O256": 2.133, "O257": 2.135, "O80": 2.149, "O209": 2.158, "O109": 2.297}}]}, "near_atoms_in_HSE06_angstrom": {"start": {"H272": [0.66, 0.36, 0.44], "H271": [0.04, 0.29, 0.02], "In34": [-0.82, -0.41, 2.23], "O121": [-0.4, -2.41, 0.47], "O256": [-2.37, -0.15, 0.84], "Zn48": [1.63, -2.13, 0.56], "Al181": [-0.4, 0.39, -2.71], "O114": [0.73, 1.58, -2.06], "O76": [2.85, -0.36, 0.24], "O231": [-0.88, 1.65, 2.4], "In28": [2.57, 1.2, -1.24], "O67": [1.05, -0.92, 2.83], "In32": [-2.82, -0.2, -1.36], "O77": [1.98, 2.65, 0.25], "Ga5": [-1.16, -2.9, -1.15], "O65": [-0.99, 3.36, 0.11], "In22": [0.57, 3.04, 1.92], "O194": [0.72, -0.72, -3.58], "O257": [-2.91, -2.41, -1.06], "Zn58": [-1.78, -3.14, 1.72], "O109": [-3.49, 1.99, -0.6], "O89": [-0.13, -3.27, -2.74], "O208": [-1.39, 1.33, -3.85], "O73": [-1.79, -1.33, -4.14], "Al160": [-0.27, -2.11, -4.13], "Al166": [-2.68, 0.14, -4.32], "O96": [-1.07, -4.8, -1.11], "O209": [-3.98, 0.35, -3.21], "O80": [-5.34, -0.19, -1.22], "Zn49": [-5.34, 1.63, -0.44], "O118": [-2.75, -4.41, -3.22], "Al143": [-1.14, -5.32, -2.9], "O72": [3.28, 1.17, 6.36], "In39": [2.52, 3.09, 7.76], "O117": [3.28, 4.22, 10.52]}, "top, those over 0.1 Å from the start": {"H272": [0.0, 0.0, 0.0], "H271": [-0.61, -0.08, -0.81], "In34": [-0.69, -0.4, 1.88], "O121": [-0.45, -2.49, 0.52], "O256": [-2.54, -0.14, 0.79], "Zn48": [1.62, -2.05, 0.64], "O67": [1.1, -0.97, 2.74], "In32": [-3.05, -0.23, -1.29], "Zn58": [-1.8, -3.13, 1.82], "O208": [-1.43, 1.31, -3.75], "O73": [-1.77, -1.34, -4.0]}, "end, those over 0.1 Å from the start": {"H272": [0.54, -0.41, 0.57], "H271": [-1.22, -0.31, -1.59], "In34": [-0.58, -0.35, 2.03], "O121": [-0.5, -2.71, 0.4], "Zn48": [1.45, -1.98, 0.5], "Al181": [-0.3, 0.39, -2.75], "O76": [3.01, -0.35, 0.24], "In28": [2.56, 1.19, -1.14], "O67": [0.98, -0.89, 3.24], "In32": [-3.29, -0.3, -1.18], "Ga5": [-1.29, -3.04, -1.19], "O65": [-1.12, 3.35, -0.03], "In22": [0.67, 3.04, 2.06], "O257": [-3.0, -2.41, -1.19], "O109": [-3.53, 1.93, -0.68], "O208": [-1.45, 1.26, -3.75], "O73": [-1.78, -1.39, -4.04], "Al166": [-2.71, 0.04, -4.26], "O96": [-1.17, -4.92, -1.18], "O209": [-4.0, 0.25, -3.14], "O80": [-5.43, -0.15, -1.17], "Zn49": [-5.4, 1.79, -0.43], "O72": [3.36, 1.08, 6.25], "In39": [2.54, 3.34, 8.11], "O117": [3.25, 4.18, 10.31]}}, "in_a_second_code_eV": {"about": "r²SCAN single points on the same structures, over the start and uncorrected.", "VASP 6.6.1": {"top": 0.55, "end": -0.84}, "our DFT code": {"top": 0.55, "end": -0.87}}, "run_times": ["r²SCAN relaxation in our DFT code (270 atoms): 71 s on 16 vCPUs (AMD EPYC).", "r²SCAN single point with a search for lower states in our DFT code, 5 runs (269 to 271 atoms): 135 to 243 s each on 16 vCPUs (AMD EPYC, Intel Xeon).", "searches for saddles and their ends with a learned potential, and not DFT (271 atoms): 45 s on one shared H100.", "r²SCAN single point in our DFT code, 4 runs (271 atoms): 64 to 75 s each on 16 vCPUs (AMD EPYC).", "r²SCAN relaxation of a reaction's end in our DFT code, 11 runs (269 to 271 atoms): 97 to 189 s each on 16 vCPUs (AMD EPYC, Intel Xeon).", "r²SCAN elastic band in our DFT code, 2 runs (271 atoms): 1,516 to 1,793 s each on 16 vCPUs (AMD EPYC).", "HSE06 relaxation in our DFT code (270 atoms): 19 s on one H200.", "HSE06 single point with a search for lower states in our DFT code, 4 runs (269 to 271 atoms): 35 to 39 s each on one H200.", "HSE06 relaxation of a reaction's end in our DFT code, 3 runs (269 to 271 atoms): 15 to 22 s each on one H200.", "HSE06 elastic band in our DFT code (271 atoms): 133 s on one H100.", "HSE06 single point with a search for lower states in our DFT code (271 atoms): 40 s on one H100.", "HISS single point with a search for lower states in our DFT code, 3 runs (269 to 271 atoms): 51 to 61 s each on one H200.", "HISS single point with a search for lower states in our DFT code, 2 runs (270 to 271 atoms): 57 to 63 s each on one H100.", "RPBE single point with a search for lower states in our DFT code, 5 runs (269 to 271 atoms): 80 to 147 s each on 16 vCPUs (AMD EPYC).", "r²SCAN+rVV10 single point with a search for lower states in our DFT code, 5 runs (269 to 271 atoms): 106 to 214 s each on 16 vCPUs (AMD EPYC).", "r²SCAN displacements of hydrogen in our DFT code, 3 runs (271 atoms): 394 to 473 s each on 16 vCPUs (AMD EPYC)."]}